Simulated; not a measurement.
{"formula": "C6H6N4O3Pb", "space_group": "P-1", "property": "Bader charges", "method": {"name": "r²SCAN+rVV10, with Bader's analysis of the density", "program": "our DFT code", "known_error": "In our tests on over 100 crystals, our DFT code's and VASP's mean charges of an element differed by 0.01 e in the median, and by about 0.3 e at most, in perchlorates, where our DFT code's match a calculation with all the electrons."}, "notes": ["Sites are numbered by element in the order of the structure's list, and are given only where an element's atoms differ by 0.05 e or more.", "A Bader charge is not an oxidation state: in a salt it's usually smaller, and in an alloy it also counts how the atoms share the space.", "Our own script averages the atoms' charges, and gives any maximum of the density on a bond between two like atoms of a non-metal or metalloid to those atoms.", "The values leave out spin–orbit coupling.", "The remaining notes are on the crystal's structure and ground state.", "r²SCAN makes azides too stable beside N₂. So an azide can seem stable though the real one would release energy by giving off N₂.", "The gap in r²SCAN+rVV10 is typically 20 to 30% too narrow, by our tests."], "values": {"mean_charges_e": {"Pb": 1.46, "C": 0.45, "O": -1.26, "N": -0.52, "H": 0.28}, "charges_of_unlike_sites_e": {"C1": 0.54, "C2": 1.71, "C3": -0.02, "C4": 0.53, "C5": -0.04, "C6": -0.01, "N1": -1.34, "N2": -0.34, "N3": -0.22, "N4": -0.18, "H1": 0.13, "H2": 0.63, "H3": 0.61, "H4": 0.1, "H5": 0.1, "H6": 0.12}, "mean_basin_volumes_Å3": {"Pb": 22.1, "C": 8.9, "O": 16.4, "N": 13.7, "H": 4.2}}, "structure": {"cell": {"a": 6.864, "b": 7.92, "c": 8.559, "alpha": 87.19, "beta": 70.17, "gamma": 69.75}, "sites": [["Pb", "2i", 0.0627, 0.4114, 0.2236], ["C", "2i", 0.1636, 0.9075, 0.6363], ["C", "2i", 0.1626, 0.2216, 0.6051], ["C", "2i", 0.2291, 0.0339, 0.5339], ["C", "2i", 0.3257, 0.6893, 0.4183], ["C", "2i", 0.3478, 0.9822, 0.3655], ["C", "2i", 0.3972, 0.807, 0.3069], ["O", "2i", 0.0701, 0.2532, 0.7622], ["O", "2i", 0.1926, 0.343, 0.51], ["O", "2i", 0.2069, 0.1053, 0.017], ["N", "2i", 0.2088, 0.7389, 0.58], ["N", "2i", 0.21, 0.5351, 0.9174], ["N", "2i", 0.3157, 0.6284, 0.9093], ["N", "2i", 0.4226, 0.7165, 0.9025], ["H", "2i", 0.0662, 0.9442, 0.7672], ["H", "2i", 0.1612, 0.1453, 0.9207], ["H", "2i", 0.2842, 0.9754, -0.0049], ["H", "2i", 0.3615, 0.5504, 0.379], ["H", "2i", 0.4036, 0.0774, 0.283], ["H", "2i", 0.4917, 0.7609, 0.1775]], "relaxed_in": "r²SCAN+rVV10", "starting_structure": "a measured one from the Crystallography Open Database"}, "ground_state": {"method": "r²SCAN+rVV10", "program": "our DFT code", "energy_above_hull_meV_per_atom": 235, "magnetic_order": "none"}, "run_times": {"this_property": ["Our DFT code, r²SCAN+rVV10 single point with Bader charges (40 atoms, 120 k-points): 31 s on 16 vCPUs (AMD EPYC)."]}}